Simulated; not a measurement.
{"formula": "Rb2NbCl5F", "space_group": "I4mm", "property": "electric field gradients and quadrupole couplings", "method": {"name": "r²SCAN+rVV10", "program": "dft", "known_error": "In our tests on 74 crystals, none a known magnet or with a U, 83 quadrupole couplings lay typically 10% from the measured ones, but small ones can be far off, and in four salts with nearly degenerate d orbitals Fe's Mössbauer splittings were mostly 1.6 to 3 times too large."}, "notes": ["The gradients are for atoms at rest. Vzz is the tensor's principal value of largest size. A coupling is the size of eQVzz/h, for the isotope's tabulated quadrupole moment Q (Stone, IAEA, INDC(NDS)-0833, 2021). A site's number counts its element's sites in the structure's order.", "The gradients are those of the magnetic state, whose order, uneven filling of the orbitals or slight distortion can give a site a gradient or an asymmetry that the structure's symmetry forbids. Where it makes a site's atoms differ, the largest is given. An NQR line leaves out the hyperfine field of that order, which would split it.", "The remaining notes are on the crystal's structure and ground state.", "Without a U, the gap in r²SCAN+rVV10 of a compound with moments on an open d shell can be several times too narrow.", "r²SCAN+rVV10 can choose the wrong magnetic order, or give one to a crystal that really has none."], "structure": {"cell": {"a": 7.217, "c": 9.234}, "sites": [["Rb", "4b", 0, 0.5, 0], ["Nb", "2a", 0, 0, 0.2509], ["Cl", "2a", 0, 0, 0.9931], ["Cl", "8c", 0.2401, 0.2401, 0.2498], ["F", "2a", 0, 0, 0.4561]], "relaxed_in": "r²SCAN+rVV10", "starting_structure": "a calculated one from the Alexandria database"}, "values": {"sites": {"Rb": {"Vzz_1e21_V_per_m2": 1.37, "asymmetry": 0.63, "isotope": "87Rb", "quadrupole_coupling_size_MHz": 4.42, "highest_NQR_line_MHz": 2.35}, "Nb": {"Vzz_1e21_V_per_m2": 3.79, "asymmetry": 0.0, "isotope": "93Nb", "quadrupole_coupling_size_MHz": 29.3, "highest_NQR_line_MHz": 4.88}, "Cl1": {"Vzz_1e21_V_per_m2": 3.59, "asymmetry": 0.0, "Vzz_axis": "along c (towards a neighbouring Nb)", "isotope": "35Cl", "quadrupole_coupling_size_MHz": 7.08, "highest_NQR_line_MHz": 3.54}, "Cl2": {"Vzz_1e21_V_per_m2": 7.22, "asymmetry": 0.46, "Vzz_axis": "at right angles to c (towards a neighbouring Nb)", "isotope": "35Cl", "quadrupole_coupling_size_MHz": 14.3, "highest_NQR_line_MHz": 7.38}, "F": {"Vzz_1e21_V_per_m2": 2.04, "asymmetry": 0.0}}}, "ground_state": {"method": "r²SCAN+rVV10", "program": "dft", "energy_above_hull_meV_per_atom": 7, "magnetic_order": "antiferromagnetic"}, "notes_on_the_results": {"notes": ["By Löwdin's projections, Cl1's p orbital along the axis of Vzz holds 1.76 electrons, and the two across it 1.85 each on average; Cl2's p orbital along the axis of Vzz holds 1.74 electrons, and the two across it 1.90 each on average. These counts move charge from anions to cations, so they compare only between sites with like neighbours, and to about 0.03 electron. In our tests an imbalance of under 0.2 electron followed the gradient poorly."]}, "run_times": {"this_property": ["r²SCAN+rVV10 single point with electric field gradients (18 atoms, 96 k-points, spin-polarised): 50 s on 16 vCPUs (Intel Xeon).", "r²SCAN+rVV10 single point (18 atoms, 96 k-points, spin-polarised): 52 s on 16 vCPUs (Intel Xeon).", "Together these used 27 vCPU-minutes."]}}